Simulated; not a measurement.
{"material": "amorphous B₀.₅Si₀.₅O₀.₇N₀.₇ on 4H-SiC", "family": "amorphous insulators on GaN and silicon carbide", "design": {"channel": "4H-SiC", "host": "B", "guest": "Si", "share": 0.5, "nitrogen": 0.5}, "what": "one periodic stack of amorphous B₀.₅Si₀.₅O₀.₇N₀.₇ and 4H-SiC(0001), with two interfaces", "formula": "B27C120H24N43O42Si147", "method": "Quenched from the melt with the learned potential PET-MAD, and partly relaxed in r²SCAN with the channel's inner planes held. The barriers use this stack's line-up, HSE06 edges for the channel, and dielectric-dependent PBE0 edges for the vibrating glass. The channel is two mirrored halves, whose backs are capped with hydrogen and face each other across a gap.", "check_against_measurements": {"summary": "Barriers for holes were compared with 18 photoemission values from three groups, mostly of simple oxides on GaN. A change of insulator within one group's values was 0.63 eV off, against 1.03 eV for predicting no change, but among the metal oxides alone it was hardly better than predicting no change. Barriers for electrons failed the same check (1.6 eV off, no better than no change), and oxynitrides, the interface's own dipole and the other properties are unchecked.", "properties": {"barrier for holes": {"bar": "missed, with an error in a change of 0.63 eV, where 0.5 was allowed and predicting no change gives 1.03", "least_change_taken_as_resolved": "0.65 eV"}}, "failed": {"barrier for electrons": "an error in a change of 1.63 eV, against a bar of 0.50 and 1.60 for predicting no change"}}, "known_limit": "Against 12 measured cases on GaN and SiC, ten of this method's conduction edges were within about 0.8 eV, as often high as low. MgO's was about 3 eV too low, and that of an oxide of Al and Ti 1.5 eV too high. So a change in the barrier for electrons between insulators was no better than predicting none.", "caveats": ["By our own rule, a cell is partly crystallised if its cations' strongest Bragg peak is over half a perfect crystal's. Glassy ones have 0.15 to 0.4 of it, and some lie between.", "The hybrid's gaps of these glasses can miss those of real films by about 2 eV either way. Silica's is 9.9 eV against a measured 8.9 (Afanas'ev and Stesmans, 2000), and MgO's barriers on GaN are 2.3 eV for holes and 0.1 for electrons, against a measured 1.2 and 2.8 (Supardan and colleagues, 2019)."], "against_photoemission": "This very pair wasn't compared. In the check's SiO₂ on 4H-SiC, the insulator's conduction edge over the channel's valence edge is 0.13 eV above one group's measured value, and the barrier for holes is 0.88 eV above one group's measured value. Nitrogen moves the valence edge, and this design may miss by another amount.", "quench_ps": 14.1, "partly_crystallised": false, "strongest_bragg_peak_of_the_cations": 0.174, "barriers_ev": {"electrons": 3.191, "holes": 0.389}, "r2scan_gap_at_one_k_point_ev": 0.774, "largest_force_left_ev_angstrom": 0.029, "structure_from_learned_potential": {"lattice_angstrom": [[9.228, 5.328, 0.0], [-9.228, 5.328, 0.0], [0.0, 0.0, 45.608]], "sites_fractional": [["Si", 0.0027, 0.5116, 0.598], ["Si", 0.1692, 0.8426, 0.6012], ["Si", 0.0012, 0.005, 0.5942], ["Si", 0.1626, 0.3433, 0.6026], ["Si", 0.3434, 0.6793, 0.6027], ["Si", 0.3391, 0.1736, 0.6013], ["Si", 0.505, 0.5135, 0.6006], ["Si", 0.6656, 0.8377, 0.6008], ["Si", 0.4907, 0.9992, 0.6028], ["Si", 0.6608, 0.3453, 0.6036], ["Si", 0.836, 0.677, 0.6005], ["Si", 0.8358, 0.1745, 0.6025], ["C", 0.1744, 0.6773, 0.5873], ["C", 0.3328, 0.007, 0.5862], ["C", 0.1684, 0.1749, 0.5894], ["C", 0.3338, 0.5062, 0.5891], ["C", 0.504, 0.8427, 0.5865], ["C", 0.4985, 0.3427, 0.5871], ["C", 0.6694, 0.6745, 0.5861], ["C", 0.8333, 0.0057, 0.588], ["C", 0.6641, 0.1731, 0.5914], ["C", 0.8302, 0.5057, 0.5874], ["C", 0.0014, 0.8383, 0.5863], ["C", 0.9985, 0.3392, 0.5867], ["Si", 0.1696, 0.6694, 0.5459], ["Si", 0.3337, 0.0007, 0.5456], ["Si", 0.1677, 0.1685, 0.5456], ["Si", 0.3333, 0.5013, 0.5464], ["Si", 0.5, 0.8349, 0.5457], ["Si", 0.5001, 0.335, 0.5457], ["Si", 0.6666, 0.6672, 0.5452], ["Si", 0.8323, 0.0005, 0.5452], ["Si", 0.6659, 0.1682, 0.5472], ["Si", 0.8315, 0.5, 0.5458], ["Si", 0.0001, 0.8334, 0.5447], ["Si", 0.9996, 0.3343, 0.5455], ["C", 0.1667, 0.5, 0.532], ["C", 0.3333, 0.8333, 0.532], ["C", 0.1667, 1.0, 0.532], ["C", 0.3333, 0.3333, 0.532], ["C", 0.5, 0.6667, 0.532], ["C", 0.5, 0.1667, 0.532], ["C", 0.6667, 0.5, 0.532], ["C", 0.8333, 0.8333, 0.532], ["C", 0.6667, 1.0, 0.532], ["C", 0.8333, 0.3333, 0.532], ["C", 0.0, 0.6667, 0.532], ["C", 0.0, 0.1667, 0.532], ["Si", 0.1667, 0.5, 0.4904], ["Si", 0.3333, 0.8333, 0.4904], ["Si", 0.1667, 1.0, 0.4904], ["Si", 0.3333, 0.3333, 0.4904], ["Si", 0.5, 0.6667, 0.4904], ["Si", 0.5, 0.1667, 0.4904], ["Si", 0.6667, 0.5, 0.4904], ["Si", 0.8333, 0.8333, 0.4904], ["Si", 0.6667, 1.0, 0.4904], ["Si", 0.8333, 0.3333, 0.4904], ["Si", 0.0, 0.6667, 0.4904], ["Si", 0.0, 0.1667, 0.4904], ["C", 0.1667, 0.6667, 0.4766], ["C", 0.3333, 0.0, 0.4766], ["C", 0.1667, 0.1667, 0.4766], ["C", 0.3333, 0.5, 0.4766], ["C", 0.5, 0.8333, 0.4766], ["C", 0.5, 0.3333, 0.4766], ["C", 0.6667, 0.6667, 0.4766], ["C", 0.8333, 0.0, 0.4766], ["C", 0.6667, 0.1667, 0.4766], ["C", 0.8333, 0.5, 0.4766], ["C", 0.0, 0.8333, 0.4766], ["C", 0.0, 0.3333, 0.4766], ["Si", 0.1667, 0.6667, 0.4352], ["Si", 0.3333, 0.0, 0.4352], ["Si", 0.1667, 0.1667, 0.4352], ["Si", 0.3333, 0.5, 0.4352], ["Si", 0.5, 0.8333, 0.4352], ["Si", 0.5, 0.3333, 0.4352], ["Si", 0.6667, 0.6667, 0.4352], ["Si", 0.8333, 0.0, 0.4352], ["Si", 0.6667, 0.1667, 0.4352], ["Si", 0.8333, 0.5, 0.4352], ["Si", 0.0, 0.8333, 0.4352], ["Si", 0.0, 0.3333, 0.4352], ["C", 1.0, 0.5, 0.4216], ["C", 0.1667, 0.8333, 0.4216], ["C", 0.0, 0.0, 0.4216], ["C", 0.1667, 0.3333, 0.4216], ["C", 0.3333, 0.6667, 0.4216], ["C", 0.3333, 0.1667, 0.4216], ["C", 0.5, 0.5, 0.4216], ["C", 0.6667, 0.8333, 0.4216], ["C", 0.5, 1.0, 0.4216], ["C", 0.6667, 0.3333, 0.4216], ["C", 0.8333, 0.6667, 0.4216], ["C", 0.8333, 0.1667, 0.4216], ["Si", 1.0, 0.5, 0.38], ["Si", 0.1667, 0.8333, 0.38], ["Si", 0.0, 0.0, 0.38], ["Si", 0.1667, 0.3333, 0.38], ["Si", 0.3333, 0.6667, 0.38], ["Si", 0.3333, 0.1667, 0.38], ["Si", 0.5, 0.5, 0.38], ["Si", 0.6667, 0.8333, 0.38], ["Si", 0.5, 1.0, 0.38], ["Si", 0.6667, 0.3333, 0.38], ["Si", 0.8333, 0.6667, 0.38], ["Si", 0.8333, 0.1667, 0.38], ["C", 0.1667, 0.6667, 0.3662], ["C", 0.3333, 0.0, 0.3662], ["C", 0.1667, 0.1667, 0.3662], ["C", 0.3333, 0.5, 0.3662], ["C", 0.5, 0.8333, 0.3662], ["C", 0.5, 0.3333, 0.3662], ["C", 0.6667, 0.6667, 0.3662], ["C", 0.8333, 0.0, 0.3662], ["C", 0.6667, 0.1667, 0.3662], ["C", 0.8333, 0.5, 0.3662], ["C", 0.0, 0.8333, 0.3662], ["C", 0.0, 0.3333, 0.3662], ["H", 0.1667, 0.6667, 0.3427], ["H", 0.3333, 0.0, 0.3427], ["H", 0.1667, 0.1667, 0.3427], ["H", 0.3333, 0.5, 0.3427], ["H", 0.5, 0.8333, 0.3427], ["H", 0.5, 0.3333, 0.3427], ["H", 0.6667, 0.6667, 0.3427], ["H", 0.8333, 0.0, 0.3427], ["H", 0.6667, 0.1667, 0.3427], ["H", 0.8333, 0.5, 0.3427], ["H", 0.0, 0.8333, 0.3427], ["H", 0.0, 0.3333, 0.3427], ["Si", 0.993, 0.4894, 0.9989], ["Si", 0.1547, 0.8272, 0.001], ["Si", 0.9958, 0.9946, 0.0009], ["Si", 0.1705, 0.336, 0.0023], ["Si", 0.3339, 0.6717, 0.9992], ["Si", 0.3329, 0.1634, 0.001], ["Si", 0.4912, 0.5046, 0.9991], ["Si", 0.6654, 0.8374, 0.0021], ["Si", 0.4924, 0.9966, 0.0006], ["Si", 0.6704, 0.3344, 0.0002], ["Si", 0.8246, 0.663, 0.9985], ["Si", 0.836, 0.1613, 0.001], ["C", 0.1615, 0.6619, 0.0118], ["C", 0.3271, 0.9948, 0.0141], ["C", 0.1664, 0.1643, 0.0133], ["C", 0.3311, 0.5043, 0.0152], ["C", 0.497, 0.8352, 0.0146], ["C", 0.5, 0.3358, 0.0119], ["C", 0.6613, 0.6649, 0.0132], ["C", 0.833, 0.9981, 0.0157], ["C", 0.664, 0.1628, 0.0124], ["C", 0.8328, 0.5005, 0.0133], ["C", 0.9917, 0.8274, 0.0147], ["C", 0.9992, 0.33, 0.0148], ["Si", 0.1655, 0.6651, 0.0546], ["Si", 0.3322, 0.9987, 0.0557], ["Si", 0.1665, 0.166, 0.0553], ["Si", 0.3333, 0.5015, 0.0558], ["Si", 0.4993, 0.8339, 0.0557], ["Si", 0.5004, 0.3347, 0.0547], ["Si", 0.6659, 0.666, 0.055], ["Si", 0.8336, 0.9998, 0.0561], ["Si", 0.6661, 0.1656, 0.055], ["Si", 0.8337, 0.5008, 0.055], ["Si", 0.9979, 0.8318, 0.0556], ["Si", 0.9999, 0.3331, 0.0557], ["C", 0.1667, 0.5, 0.0689], ["C", 0.3333, 0.8333, 0.0689], ["C", 0.1667, 1.0, 0.0689], ["C", 0.3333, 0.3333, 0.0689], ["C", 0.5, 0.6667, 0.0689], ["C", 0.5, 0.1667, 0.0689], ["C", 0.6667, 0.5, 0.0689], ["C", 0.8333, 0.8333, 0.0689], ["C", 0.6667, 1.0, 0.0689], ["C", 0.8333, 0.3333, 0.0689], ["C", 0.0, 0.6667, 0.0689], ["C", 0.0, 0.1667, 0.0689], ["Si", 0.1667, 0.5, 0.1104], ["Si", 0.3333, 0.8333, 0.1104], ["Si", 0.1667, 1.0, 0.1104], ["Si", 0.3333, 0.3333, 0.1104], ["Si", 0.5, 0.6667, 0.1104], ["Si", 0.5, 0.1667, 0.1104], ["Si", 0.6667, 0.5, 0.1104], ["Si", 0.8333, 0.8333, 0.1104], ["Si", 0.6667, 1.0, 0.1104], ["Si", 0.8333, 0.3333, 0.1104], ["Si", 0.0, 0.6667, 0.1104], ["Si", 0.0, 0.1667, 0.1104], ["C", 0.1667, 0.6667, 0.1242], ["C", 0.3333, 0.0, 0.1242], ["C", 0.1667, 0.1667, 0.1242], ["C", 0.3333, 0.5, 0.1242], ["C", 0.5, 0.8333, 0.1242], ["C", 0.5, 0.3333, 0.1242], ["C", 0.6667, 0.6667, 0.1242], ["C", 0.8333, 0.0, 0.1242], ["C", 0.6667, 0.1667, 0.1242], ["C", 0.8333, 0.5, 0.1242], ["C", 0.0, 0.8333, 0.1242], ["C", 0.0, 0.3333, 0.1242], ["Si", 0.1667, 0.6667, 0.1656], ["Si", 0.3333, 0.0, 0.1656], ["Si", 0.1667, 0.1667, 0.1656], ["Si", 0.3333, 0.5, 0.1656], ["Si", 0.5, 0.8333, 0.1656], ["Si", 0.5, 0.3333, 0.1656], ["Si", 0.6667, 0.6667, 0.1656], ["Si", 0.8333, 0.0, 0.1656], ["Si", 0.6667, 0.1667, 0.1656], ["Si", 0.8333, 0.5, 0.1656], ["Si", 0.0, 0.8333, 0.1656], ["Si", 0.0, 0.3333, 0.1656], ["C", 1.0, 0.5, 0.1793], ["C", 0.1667, 0.8333, 0.1793], ["C", 0.0, 0.0, 0.1793], ["C", 0.1667, 0.3333, 0.1793], ["C", 0.3333, 0.6667, 0.1793], ["C", 0.3333, 0.1667, 0.1793], ["C", 0.5, 0.5, 0.1793], ["C", 0.6667, 0.8333, 0.1793], ["C", 0.5, 1.0, 0.1793], ["C", 0.6667, 0.3333, 0.1793], ["C", 0.8333, 0.6667, 0.1793], ["C", 0.8333, 0.1667, 0.1793], ["Si", 1.0, 0.5, 0.2208], ["Si", 0.1667, 0.8333, 0.2208], ["Si", 0.0, 0.0, 0.2208], ["Si", 0.1667, 0.3333, 0.2208], ["Si", 0.3333, 0.6667, 0.2208], ["Si", 0.3333, 0.1667, 0.2208], ["Si", 0.5, 0.5, 0.2208], ["Si", 0.6667, 0.8333, 0.2208], ["Si", 0.5, 1.0, 0.2208], ["Si", 0.6667, 0.3333, 0.2208], ["Si", 0.8333, 0.6667, 0.2208], ["Si", 0.8333, 0.1667, 0.2208], ["C", 0.1667, 0.6667, 0.2347], ["C", 0.3333, 0.0, 0.2347], ["C", 0.1667, 0.1667, 0.2347], ["C", 0.3333, 0.5, 0.2347], ["C", 0.5, 0.8333, 0.2347], ["C", 0.5, 0.3333, 0.2347], ["C", 0.6667, 0.6667, 0.2347], ["C", 0.8333, 0.0, 0.2347], ["C", 0.6667, 0.1667, 0.2347], ["C", 0.8333, 0.5, 0.2347], ["C", 0.0, 0.8333, 0.2347], ["C", 0.0, 0.3333, 0.2347], ["H", 0.1667, 0.6667, 0.2581], ["H", 0.3333, 0.0, 0.2581], ["H", 0.1667, 0.1667, 0.2581], ["H", 0.3333, 0.5, 0.2581], ["H", 0.5, 0.8333, 0.2581], ["H", 0.5, 0.3333, 0.2581], ["H", 0.6667, 0.6667, 0.2581], ["H", 0.8333, 0.0, 0.2581], ["H", 0.6667, 0.1667, 0.2581], ["H", 0.8333, 0.5, 0.2581], ["H", 0.0, 0.8333, 0.2581], ["H", 0.0, 0.3333, 0.2581], ["N", 0.9151, 0.3756, 0.7333], ["Si", 0.3718, 0.831, 0.9382], ["O", 0.1488, 0.9013, 0.7811], ["Si", 0.9024, 0.6619, 0.8552], ["N", 0.2539, 0.0529, 0.8797], ["Si", 0.0149, 0.3094, 0.9507], ["Si", 0.7329, 0.2424, 0.7378], ["O", 0.1394, 0.3452, 0.6381], ["Si", 0.586, 0.1882, 0.8041], ["O", 0.1229, 0.5387, 0.7087], ["N", 0.8014, 0.3373, 0.9167], ["Si", 0.7132, 0.8013, 0.8424], ["Si", 0.2809, 0.0703, 0.7786], ["B", 0.0182, 0.1572, 0.7141], ["N", 0.5193, 0.5083, 0.7375], ["N", 0.9637, 0.4368, 0.9614], ["N", 0.8376, 0.1769, 0.8776], ["B", 0.4806, 0.2925, 0.6541], ["B", 0.1779, 0.1398, 0.8782], ["B", 0.0062, 0.9396, 0.7021], ["O", 0.3065, 0.481, 0.92], ["Si", 0.0932, 0.5302, 0.7437], ["B", 0.983, 0.425, 0.7047], ["O", 0.406, 0.1162, 0.8039], ["O", 0.2483, 0.2923, 0.8802], ["N", 0.5256, 0.0255, 0.878], ["O", 0.6717, 0.9284, 0.7709], ["O", 0.291, 0.7947, 0.786], ["N", 0.9377, 0.3939, 0.6748], ["O", 0.903, 0.7811, 0.6988], ["O", 0.5638, 0.2876, 0.8755], ["Si", 0.3031, 0.6493, 0.7902], ["O", 0.127, 0.9708, 0.7214], ["N", 0.2542, 0.5588, 0.757], ["Si", 0.9131, 0.9009, 0.892], ["O", 0.1429, 0.4886, 0.8755], ["O", 0.5873, 0.6402, 0.8316], ["Si", 0.7029, 0.4015, 0.8999], ["Si", 0.6819, 0.0719, 0.8558], ["Si", 0.6895, 0.5513, 0.654], ["B", 0.6651, 0.3846, 0.8512], ["Si", 0.1853, 0.6328, 0.8558], ["Si", 0.994, 0.2831, 0.6594], ["O", 0.4699, 0.1622, 0.922], ["O", 0.9345, 0.0115, 0.7131], ["O", 0.861, 0.1713, 0.6379], ["N", 0.8677, 0.1525, 0.9636], ["B", 0.806, 0.655, 0.7107], ["N", 0.3618, 0.173, 0.6387], ["O", 0.7832, 0.8934, 0.8131], ["B", 0.6351, 0.9358, 0.7422], ["Si", 0.0721, 0.1877, 0.7733], ["O", 0.8218, 0.4826, 0.7794], ["N", 0.6681, 0.8575, 0.965], ["Si", 0.5342, 0.7086, 0.9458], ["N", 0.3594, 0.0988, 0.7438], ["N", 0.5317, 0.7895, 0.7293], ["N", 0.616, 0.2014, 0.7674], ["O", 0.661, 0.4789, 0.9244], ["Si", 0.8317, 0.9856, 0.9493], ["N", 0.3896, 0.7002, 0.6396], ["O", 0.3513, 0.1552, 0.9651], ["O", 0.0119, 0.5355, 0.6324], ["B", 0.2704, 0.0329, 0.7168], ["O", 0.5375, 0.5581, 0.6382], ["N", 0.606, 0.2848, 0.7211], ["B", 0.7916, 0.9567, 0.7865], ["B", 0.1101, 0.4222, 0.8108], ["O", 0.1289, 0.8251, 0.9652], ["N", 0.6483, 0.8914, 0.8621], ["O", 0.6527, 0.6891, 0.9244], ["N", 0.9764, 0.9695, 0.9633], ["B", 0.7818, 0.4938, 0.807], ["O", 0.0091, 0.6534, 0.6757], ["O", 0.3275, 0.0271, 0.6897], ["B", 0.8196, 0.3724, 0.9484], ["N", 0.4647, 0.6533, 0.7867], ["N", 0.4623, 0.5264, 0.9623], ["N", 0.1582, 0.8644, 0.638], ["O", 0.9245, 0.0363, 0.7752], ["O", 0.6933, 0.0722, 0.7285], ["O", 0.5396, 0.6918, 0.6803], ["N", 0.7787, 0.4944, 0.8691], ["B", 0.1633, 0.7844, 0.7753], ["N", 0.0546, 0.6553, 0.7596], ["N", 0.0857, 0.7208, 0.8649], ["Si", 0.3123, 0.0059, 0.6543], ["B", 0.9239, 0.1159, 0.893], ["Si", 0.4961, 0.8541, 0.8807], ["B", 0.4249, 0.8366, 0.6539], ["B", 0.653, 0.5719, 0.7551], ["O", 0.4574, 0.9978, 0.9609], ["O", 0.4488, 0.3308, 0.6811], ["N", 0.6692, 0.1218, 0.8232], ["N", 0.6283, 0.3762, 0.641], ["O", 0.6553, 0.8224, 0.6364], ["N", 0.0631, 0.3054, 0.7966], ["N", 0.8417, 0.6898, 0.6384], ["Si", 0.4345, 0.1097, 0.8875], ["B", 0.8952, 0.5952, 0.7598], ["O", 0.8784, 0.6224, 0.8208], ["N", 0.3663, 0.7073, 0.962], ["N", 0.6592, 0.3693, 0.821], ["O", 0.4515, 0.8523, 0.6837], ["N", 0.7031, 0.5495, 0.6911], ["Si", 0.9902, 0.8259, 0.949], ["B", 0.3171, 0.4488, 0.9492], ["O", 0.4948, 0.8073, 0.917], ["N", 0.8361, 0.9819, 0.9125], ["N", 0.1819, 0.3538, 0.9644], ["N", 0.0145, 0.2839, 0.9132], ["B", 0.4248, 0.1086, 0.9487], ["B", 0.8775, 0.2778, 0.9004], ["Si", 0.5609, 0.4094, 0.7089], ["O", 0.6525, 0.595, 0.7849], ["N", 0.4421, 0.9661, 0.6396], ["B", 0.5268, 0.6968, 0.6493], ["O", 0.6954, 0.3321, 0.9645], ["N", 0.0072, 0.8361, 0.9118], ["O", 0.3536, 0.7372, 0.8635], ["B", 0.5074, 0.7777, 0.6973], ["O", 0.2087, 0.1707, 0.7835], ["O", 0.0887, 0.2356, 0.7387], ["B", 0.5133, 0.1901, 0.7447], ["Si", 0.1837, 0.388, 0.8952], ["Si", 0.4414, 0.6194, 0.7481], ["N", 0.0244, 0.0723, 0.8784], ["Si", 0.0005, 0.7926, 0.6603], ["B", 0.7099, 0.6118, 0.9368], ["N", 0.2812, 0.8586, 0.9135], ["B", 0.5642, 0.627, 0.8017], ["Si", 0.1596, 0.8632, 0.8921], ["N", 0.7962, 0.6203, 0.7423], ["N", 0.8278, 0.6696, 0.9597], ["B", 0.9864, 0.5323, 0.6613], ["N", 0.8389, 0.7804, 0.8636], ["O", 0.05, 0.96, 0.6711], ["O", 0.0404, 0.2329, 0.6885], ["N", 0.184, 0.5653, 0.8204]]}, "structure_after_r2scan": {"lattice_angstrom": [[9.228, 5.328, 0.0], [-9.228, 5.328, 0.0], [0.0, 0.0, 45.608]], "sites_fractional": [["Si", 0.0023, 0.5062, 0.5978], ["Si", 0.1694, 0.838, 0.6009], ["Si", 0.0016, 0.0015, 0.5948], ["Si", 0.1632, 0.3389, 0.6023], ["Si", 0.3435, 0.675, 0.6029], ["Si", 0.3398, 0.1689, 0.6013], ["Si", 0.5056, 0.5085, 0.6004], ["Si", 0.666, 0.8331, 0.6007], ["Si", 0.491, 0.9947, 0.6026], ["Si", 0.6622, 0.3406, 0.6033], ["Si", 0.8365, 0.6726, 0.6005], ["Si", 0.837, 0.1704, 0.6022], ["C", 0.1738, 0.6727, 0.5871], ["C", 0.3332, 0.003, 0.5859], ["C", 0.1691, 0.1712, 0.5891], ["C", 0.3344, 0.5025, 0.5889], ["C", 0.5041, 0.8387, 0.5863], ["C", 0.4991, 0.3385, 0.5869], ["C", 0.6698, 0.6702, 0.5859], ["C", 0.8337, 0.0018, 0.5877], ["C", 0.665, 0.1691, 0.5911], ["C", 0.8311, 0.5022, 0.587], ["C", 0.0015, 0.8353, 0.5861], ["C", 0.9992, 0.3355, 0.5863], ["Si", 0.1698, 0.6687, 0.5459], ["Si", 0.3337, 0.0001, 0.5456], ["Si", 0.1676, 0.1676, 0.5457], ["Si", 0.3333, 0.5007, 0.5465], ["Si", 0.5001, 0.8342, 0.5458], ["Si", 0.5, 0.3342, 0.5458], ["Si", 0.6668, 0.6666, 0.5453], ["Si", 0.8324, 0.9997, 0.5453], ["Si", 0.6662, 0.1675, 0.5473], ["Si", 0.8314, 0.4994, 0.5458], ["Si", 0.9999, 0.8329, 0.5448], ["Si", 0.9997, 0.3336, 0.5455], ["C", 0.1667, 0.5, 0.532], ["C", 0.3333, 0.8333, 0.532], ["C", 0.1667, 1.0, 0.532], ["C", 0.3333, 0.3333, 0.532], ["C", 0.5, 0.6667, 0.532], ["C", 0.5, 0.1667, 0.532], ["C", 0.6667, 0.5, 0.532], ["C", 0.8333, 0.8333, 0.532], ["C", 0.6667, 1.0, 0.532], ["C", 0.8333, 0.3333, 0.532], ["C", 0.0, 0.6667, 0.532], ["C", 0.0, 0.1667, 0.532], ["Si", 0.1667, 0.5, 0.4904], ["Si", 0.3333, 0.8333, 0.4904], ["Si", 0.1667, 1.0, 0.4904], ["Si", 0.3333, 0.3333, 0.4904], ["Si", 0.5, 0.6667, 0.4904], ["Si", 0.5, 0.1667, 0.4904], ["Si", 0.6667, 0.5, 0.4904], ["Si", 0.8333, 0.8333, 0.4904], ["Si", 0.6667, 1.0, 0.4904], ["Si", 0.8333, 0.3333, 0.4904], ["Si", 0.0, 0.6667, 0.4904], ["Si", 0.0, 0.1667, 0.4904], ["C", 0.1667, 0.6667, 0.4766], ["C", 0.3333, 0.0, 0.4766], ["C", 0.1667, 0.1667, 0.4766], ["C", 0.3333, 0.5, 0.4766], ["C", 0.5, 0.8333, 0.4766], ["C", 0.5, 0.3333, 0.4766], ["C", 0.6667, 0.6667, 0.4766], ["C", 0.8333, 0.0, 0.4766], ["C", 0.6667, 0.1667, 0.4766], ["C", 0.8333, 0.5, 0.4766], ["C", 0.0, 0.8333, 0.4766], ["C", 0.0, 0.3333, 0.4766], ["Si", 0.1667, 0.6667, 0.4352], ["Si", 0.3333, 0.0, 0.4352], ["Si", 0.1667, 0.1667, 0.4352], ["Si", 0.3333, 0.5, 0.4352], ["Si", 0.5, 0.8333, 0.4352], ["Si", 0.5, 0.3333, 0.4352], ["Si", 0.6667, 0.6667, 0.4352], ["Si", 0.8333, 0.0, 0.4352], ["Si", 0.6667, 0.1667, 0.4352], ["Si", 0.8333, 0.5, 0.4352], ["Si", 0.0, 0.8333, 0.4352], ["Si", 0.0, 0.3333, 0.4352], ["C", 1.0, 0.5, 0.4216], ["C", 0.1667, 0.8333, 0.4216], ["C", 0.0, 0.0, 0.4216], ["C", 0.1667, 0.3333, 0.4216], ["C", 0.3333, 0.6667, 0.4216], ["C", 0.3333, 0.1667, 0.4216], ["C", 0.5, 0.5, 0.4216], ["C", 0.6667, 0.8333, 0.4216], ["C", 0.5, 1.0, 0.4216], ["C", 0.6667, 0.3333, 0.4216], ["C", 0.8333, 0.6667, 0.4216], ["C", 0.8333, 0.1667, 0.4216], ["Si", 1.0, 0.5, 0.38], ["Si", 0.1667, 0.8333, 0.38], ["Si", 0.0, 0.0, 0.38], ["Si", 0.1667, 0.3333, 0.38], ["Si", 0.3333, 0.6667, 0.38], ["Si", 0.3333, 0.1667, 0.38], ["Si", 0.5, 0.5, 0.38], ["Si", 0.6667, 0.8333, 0.38], ["Si", 0.5, 1.0, 0.38], ["Si", 0.6667, 0.3333, 0.38], ["Si", 0.8333, 0.6667, 0.38], ["Si", 0.8333, 0.1667, 0.38], ["C", 0.1667, 0.6667, 0.3662], ["C", 0.3333, 0.0, 0.3662], ["C", 0.1667, 0.1667, 0.3662], ["C", 0.3333, 0.5, 0.3662], ["C", 0.5, 0.8333, 0.3662], ["C", 0.5, 0.3333, 0.3662], ["C", 0.6667, 0.6667, 0.3662], ["C", 0.8333, 0.0, 0.3662], ["C", 0.6667, 0.1667, 0.3662], ["C", 0.8333, 0.5, 0.3662], ["C", 0.0, 0.8333, 0.3662], ["C", 0.0, 0.3333, 0.3662], ["H", 0.1667, 0.6667, 0.3427], ["H", 0.3333, 0.0, 0.3427], ["H", 0.1667, 0.1667, 0.3427], ["H", 0.3333, 0.5, 0.3427], ["H", 0.5, 0.8333, 0.3427], ["H", 0.5, 0.3333, 0.3427], ["H", 0.6667, 0.6667, 0.3427], ["H", 0.8333, 0.0, 0.3427], ["H", 0.6667, 0.1667, 0.3427], ["H", 0.8333, 0.5, 0.3427], ["H", 0.0, 0.8333, 0.3427], ["H", 0.0, 0.3333, 0.3427], ["Si", 0.9945, 0.487, 0.9984], ["Si", 0.1573, 0.8258, 0.0009], ["Si", 0.9978, 0.9921, 0.0005], ["Si", 0.1724, 0.3341, 0.002], ["Si", 0.3356, 0.6691, 0.999], ["Si", 0.3351, 0.1614, 0.0004], ["Si", 0.4934, 0.5022, 0.9989], ["Si", 0.6673, 0.8355, 0.0016], ["Si", 0.4941, 0.9945, 0.0002], ["Si", 0.6716, 0.3319, 0.9995], ["Si", 0.827, 0.6603, 0.9982], ["Si", 0.8379, 0.1589, 0.0004], ["C", 0.163, 0.6601, 0.0118], ["C", 0.329, 0.9932, 0.014], ["C", 0.1682, 0.1624, 0.0131], ["C", 0.3329, 0.5022, 0.0151], ["C", 0.4987, 0.8334, 0.0145], ["C", 0.5016, 0.3336, 0.0117], ["C", 0.6637, 0.6636, 0.0131], ["C", 0.8347, 0.9962, 0.0155], ["C", 0.6656, 0.1611, 0.0121], ["C", 0.8338, 0.4978, 0.0131], ["C", 0.9939, 0.8256, 0.0147], ["C", 0.0008, 0.3283, 0.0147], ["Si", 0.1656, 0.6646, 0.0544], ["Si", 0.3324, 0.9984, 0.0554], ["Si", 0.1668, 0.1655, 0.055], ["Si", 0.3334, 0.5011, 0.0556], ["Si", 0.4995, 0.8336, 0.0555], ["Si", 0.5007, 0.3343, 0.0544], ["Si", 0.6662, 0.6657, 0.0547], ["Si", 0.8337, 0.9994, 0.0559], ["Si", 0.6663, 0.1651, 0.0547], ["Si", 0.8339, 0.5003, 0.0547], ["Si", 0.998, 0.8313, 0.0554], ["Si", 0.0002, 0.3327, 0.0555], ["C", 0.1667, 0.5, 0.0689], ["C", 0.3333, 0.8333, 0.0689], ["C", 0.1667, 1.0, 0.0689], ["C", 0.3333, 0.3333, 0.0689], ["C", 0.5, 0.6667, 0.0689], ["C", 0.5, 0.1667, 0.0689], ["C", 0.6667, 0.5, 0.0689], ["C", 0.8333, 0.8333, 0.0689], ["C", 0.6667, 1.0, 0.0689], ["C", 0.8333, 0.3333, 0.0689], ["C", 0.0, 0.6667, 0.0689], ["C", 0.0, 0.1667, 0.0689], ["Si", 0.1667, 0.5, 0.1104], ["Si", 0.3333, 0.8333, 0.1104], ["Si", 0.1667, 1.0, 0.1104], ["Si", 0.3333, 0.3333, 0.1104], ["Si", 0.5, 0.6667, 0.1104], ["Si", 0.5, 0.1667, 0.1104], ["Si", 0.6667, 0.5, 0.1104], ["Si", 0.8333, 0.8333, 0.1104], ["Si", 0.6667, 1.0, 0.1104], ["Si", 0.8333, 0.3333, 0.1104], ["Si", 0.0, 0.6667, 0.1104], ["Si", 0.0, 0.1667, 0.1104], ["C", 0.1667, 0.6667, 0.1242], ["C", 0.3333, 0.0, 0.1242], ["C", 0.1667, 0.1667, 0.1242], ["C", 0.3333, 0.5, 0.1242], ["C", 0.5, 0.8333, 0.1242], ["C", 0.5, 0.3333, 0.1242], ["C", 0.6667, 0.6667, 0.1242], ["C", 0.8333, 0.0, 0.1242], ["C", 0.6667, 0.1667, 0.1242], ["C", 0.8333, 0.5, 0.1242], ["C", 0.0, 0.8333, 0.1242], ["C", 0.0, 0.3333, 0.1242], ["Si", 0.1667, 0.6667, 0.1656], ["Si", 0.3333, 0.0, 0.1656], ["Si", 0.1667, 0.1667, 0.1656], ["Si", 0.3333, 0.5, 0.1656], ["Si", 0.5, 0.8333, 0.1656], ["Si", 0.5, 0.3333, 0.1656], ["Si", 0.6667, 0.6667, 0.1656], ["Si", 0.8333, 0.0, 0.1656], ["Si", 0.6667, 0.1667, 0.1656], ["Si", 0.8333, 0.5, 0.1656], ["Si", 0.0, 0.8333, 0.1656], ["Si", 0.0, 0.3333, 0.1656], ["C", 1.0, 0.5, 0.1793], ["C", 0.1667, 0.8333, 0.1793], ["C", 0.0, 0.0, 0.1793], ["C", 0.1667, 0.3333, 0.1793], ["C", 0.3333, 0.6667, 0.1793], ["C", 0.3333, 0.1667, 0.1793], ["C", 0.5, 0.5, 0.1793], ["C", 0.6667, 0.8333, 0.1793], ["C", 0.5, 1.0, 0.1793], ["C", 0.6667, 0.3333, 0.1793], ["C", 0.8333, 0.6667, 0.1793], ["C", 0.8333, 0.1667, 0.1793], ["Si", 1.0, 0.5, 0.2208], ["Si", 0.1667, 0.8333, 0.2208], ["Si", 0.0, 0.0, 0.2208], ["Si", 0.1667, 0.3333, 0.2208], ["Si", 0.3333, 0.6667, 0.2208], ["Si", 0.3333, 0.1667, 0.2208], ["Si", 0.5, 0.5, 0.2208], ["Si", 0.6667, 0.8333, 0.2208], ["Si", 0.5, 1.0, 0.2208], ["Si", 0.6667, 0.3333, 0.2208], ["Si", 0.8333, 0.6667, 0.2208], ["Si", 0.8333, 0.1667, 0.2208], ["C", 0.1667, 0.6667, 0.2347], ["C", 0.3333, 0.0, 0.2347], ["C", 0.1667, 0.1667, 0.2347], ["C", 0.3333, 0.5, 0.2347], ["C", 0.5, 0.8333, 0.2347], ["C", 0.5, 0.3333, 0.2347], ["C", 0.6667, 0.6667, 0.2347], ["C", 0.8333, 0.0, 0.2347], ["C", 0.6667, 0.1667, 0.2347], ["C", 0.8333, 0.5, 0.2347], ["C", 0.0, 0.8333, 0.2347], ["C", 0.0, 0.3333, 0.2347], ["H", 0.1667, 0.6667, 0.2581], ["H", 0.3333, 0.0, 0.2581], ["H", 0.1667, 0.1667, 0.2581], ["H", 0.3333, 0.5, 0.2581], ["H", 0.5, 0.8333, 0.2581], ["H", 0.5, 0.3333, 0.2581], ["H", 0.6667, 0.6667, 0.2581], ["H", 0.8333, 0.0, 0.2581], ["H", 0.6667, 0.1667, 0.2581], ["H", 0.8333, 0.5, 0.2581], ["H", 0.0, 0.8333, 0.2581], ["H", 0.0, 0.3333, 0.2581], ["N", 0.9248, 0.3642, 0.7328], ["Si", 0.3752, 0.8235, 0.9379], ["O", 0.1582, 0.8903, 0.7804], ["Si", 0.9093, 0.6516, 0.8543], ["N", 0.2583, 0.0426, 0.879], ["Si", 0.0185, 0.3073, 0.9503], ["Si", 0.7422, 0.2314, 0.7374], ["O", 0.141, 0.3372, 0.6377], ["Si", 0.5942, 0.1779, 0.8034], ["O", 0.1325, 0.5274, 0.7082], ["N", 0.8043, 0.3277, 0.9164], ["Si", 0.7205, 0.7919, 0.8422], ["Si", 0.2893, 0.0593, 0.7781], ["B", 0.0198, 0.1421, 0.7137], ["N", 0.5305, 0.4983, 0.7372], ["N", 0.9653, 0.4331, 0.9611], ["N", 0.8427, 0.1687, 0.8775], ["B", 0.4843, 0.2846, 0.6541], ["B", 0.1819, 0.1296, 0.8779], ["B", 0.0143, 0.9307, 0.702], ["O", 0.3109, 0.4756, 0.9196], ["Si", 0.1036, 0.5184, 0.7433], ["B", 0.9922, 0.4144, 0.7045], ["O", 0.4142, 0.1053, 0.8032], ["O", 0.2532, 0.2816, 0.881], ["N", 0.5299, 0.0149, 0.8776], ["O", 0.6856, 0.9188, 0.7704], ["O", 0.3018, 0.7838, 0.7848], ["N", 0.9443, 0.3843, 0.6747], ["O", 0.9128, 0.7703, 0.6972], ["O", 0.5694, 0.2776, 0.8745], ["Si", 0.3134, 0.6386, 0.7895], ["O", 0.1336, 0.9606, 0.7212], ["N", 0.2655, 0.5476, 0.7562], ["Si", 0.9187, 0.8919, 0.8915], ["O", 0.1486, 0.4755, 0.8741], ["O", 0.5983, 0.6308, 0.8309], ["Si", 0.7085, 0.3927, 0.8988], ["Si", 0.6883, 0.0628, 0.8556], ["Si", 0.692, 0.543, 0.654], ["B", 0.6734, 0.3743, 0.8499], ["Si", 0.1916, 0.6211, 0.8549], ["Si", 0.9967, 0.2714, 0.6593], ["O", 0.4721, 0.154, 0.9213], ["O", 0.9368, 0.996, 0.713], ["O", 0.864, 0.1636, 0.6372], ["N", 0.8729, 0.149, 0.9633], ["B", 0.8156, 0.6447, 0.71], ["N", 0.3656, 0.1662, 0.6384], ["O", 0.7934, 0.8885, 0.8137], ["B", 0.6475, 0.9267, 0.742], ["Si", 0.0804, 0.1757, 0.7727], ["O", 0.8315, 0.4729, 0.7784], ["N", 0.6717, 0.8546, 0.9645], ["Si", 0.54, 0.7048, 0.9452], ["N", 0.368, 0.0872, 0.7432], ["N", 0.5439, 0.7814, 0.7288], ["N", 0.624, 0.1887, 0.7667], ["O", 0.6712, 0.4771, 0.9225], ["Si", 0.8361, 0.9821, 0.9488], ["N", 0.3934, 0.6952, 0.6395], ["O", 0.3548, 0.1512, 0.9646], ["O", 0.0093, 0.5225, 0.632], ["B", 0.2773, 0.0222, 0.7168], ["O", 0.5392, 0.55, 0.6377], ["N", 0.6146, 0.2726, 0.7203], ["B", 0.804, 0.9463, 0.7864], ["B", 0.1175, 0.4095, 0.8101], ["O", 0.1333, 0.8228, 0.9652], ["N", 0.6535, 0.881, 0.8619], ["O", 0.6568, 0.6832, 0.9242], ["N", 0.9787, 0.9638, 0.963], ["B", 0.7912, 0.4841, 0.8058], ["O", 0.0179, 0.6448, 0.6749], ["O", 0.3331, 0.0164, 0.6895], ["B", 0.8215, 0.3682, 0.9478], ["N", 0.476, 0.6445, 0.7861], ["N", 0.4656, 0.5234, 0.962], ["N", 0.1583, 0.8575, 0.6375], ["O", 0.9379, 0.0203, 0.775], ["O", 0.7064, 0.0627, 0.7281], ["O", 0.5427, 0.6806, 0.6799], ["N", 0.7867, 0.4825, 0.8679], ["B", 0.1738, 0.7737, 0.7744], ["N", 0.0655, 0.645, 0.7587], ["N", 0.0918, 0.71, 0.8644], ["Si", 0.3119, 0.9979, 0.6543], ["B", 0.9268, 0.1044, 0.8918], ["Si", 0.5009, 0.844, 0.8802], ["B", 0.4336, 0.8333, 0.6539], ["B", 0.6655, 0.5641, 0.7544], ["O", 0.4601, 0.9926, 0.9606], ["O", 0.4553, 0.3224, 0.6812], ["N", 0.6758, 0.1114, 0.8229], ["N", 0.6309, 0.3695, 0.6403], ["O", 0.6571, 0.8147, 0.636], ["N", 0.067, 0.2947, 0.7949], ["N", 0.8435, 0.6823, 0.6382], ["Si", 0.4398, 0.1011, 0.8866], ["B", 0.9067, 0.5867, 0.7591], ["O", 0.8869, 0.6129, 0.8199], ["N", 0.3691, 0.7015, 0.9618], ["N", 0.6675, 0.3599, 0.8196], ["O", 0.4718, 0.8542, 0.6831], ["N", 0.71, 0.5392, 0.6907], ["Si", 0.9948, 0.8216, 0.9487], ["B", 0.3203, 0.4462, 0.949], ["O", 0.4985, 0.7991, 0.9169], ["N", 0.8427, 0.9749, 0.9121], ["N", 0.1853, 0.3526, 0.9643], ["N", 0.0207, 0.2812, 0.9132], ["B", 0.4269, 0.1025, 0.9481], ["B", 0.8828, 0.2695, 0.9002], ["Si", 0.5694, 0.3983, 0.7089], ["O", 0.6678, 0.5928, 0.7839], ["N", 0.4407, 0.957, 0.639], ["B", 0.5288, 0.6884, 0.6491], ["O", 0.6969, 0.3298, 0.9638], ["N", 0.014, 0.83, 0.9116], ["O", 0.3591, 0.7246, 0.8634], ["B", 0.5195, 0.7723, 0.6971], ["O", 0.2198, 0.1626, 0.7821], ["O", 0.0932, 0.2217, 0.7379], ["B", 0.5219, 0.1781, 0.7441], ["Si", 0.1885, 0.379, 0.895], ["Si", 0.4524, 0.6098, 0.7477], ["N", 0.0287, 0.0629, 0.8775], ["Si", 0.002, 0.7827, 0.6608], ["B", 0.7163, 0.6068, 0.9359], ["N", 0.284, 0.8481, 0.9132], ["B", 0.5772, 0.6204, 0.801], ["Si", 0.1644, 0.8533, 0.8914], ["N", 0.8082, 0.6122, 0.7412], ["N", 0.8324, 0.6653, 0.9593], ["B", 0.9915, 0.5219, 0.6612], ["N", 0.8458, 0.7697, 0.8633], ["O", 0.0577, 0.9543, 0.6709], ["O", 0.0402, 0.2141, 0.6875], ["N", 0.1927, 0.5538, 0.8195]]}, "definitions": "The barrier for holes is the channel's valence edge less the insulator's, and that for electrons is the insulator's conduction edge less the channel's. By our own rule, the glass's valence edge passes over one filled level for every 20 anions, which in oxides usually puts it 0.2 to 0.7 eV under the highest, and with nitrogen can put it further. Its conduction edge passes over up to as many empty levels that are spread over fewer than ten atoms.", "run_times": ["r²SCAN and HSE06 on the channel's crystal (8 atoms): 8 s on 16 vCPUs (Intel Xeon).", "melt, quench and vibrations of the glass with PET-MAD, 6 runs (134 atoms): 2,692 to 3,942 s each on 4 vCPUs (AMD EPYC).", "r²SCAN relaxation of the glass in the DFT code, 6 runs (134 atoms): 124 to 502 s each on 16 vCPUs (AMD EPYC, Intel Xeon).", "levels of the glass in the DFT code, once with HSE06 and twice with dielectric-dependent PBE0, 6 runs (134 atoms): 276 to 557 s each on 16 vCPUs (AMD EPYC, Intel Xeon).", "melt and quench of the insulator on the channel with PET-MAD, 10 runs (307 atoms): 1,153 to 1,946 s each on 16 vCPUs (AMD EPYC, Intel Xeon).", "r²SCAN relaxation of the stack in the DFT code, 10 runs (403 atoms): 193 to 441 s each on 16 vCPUs (AMD EPYC, Intel Xeon)."]}